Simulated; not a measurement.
{"formula": "CdSn0.75Ge0.25As2", "space_group": "I-42d", "property": "random alloy", "of": {"alloy": "CdSn1-xGexAs2", "x": 0.25}, "method": {"name": "r²SCAN+rVV10 on a special quasirandom cell of 80 atoms, at 0 K and without the entropy of mixing; the gap is HSE06's without spin–orbit coupling, self-consistent on one k-point, plus what a dense mesh adds in the end members, and with degenerate band edges averaged", "program": "The DFT code, and icet 4.0 for the arrangement", "known_error": "In our tests on 14 alloys of tetrahedral semiconductors, the gap (with spin–orbit coupling, where that was calculated) was on average 0.2 eV narrower than the measured one (mostly at low temperature); and six alloys' interaction parameters lay on average 0.03 eV from those fitted to phase diagrams, usually above."}, "notes": ["The distances are means over each shared site's 4 nearest atoms."], "structure": {"cell": {"a": 6.073, "c": 11.794}, "sites": [["Cd", "4a", 0, 0, 0], [{"Sn": 0.75, "Ge": 0.25}, "4b", 0, 0, 0.5], ["As", "8d", 0.2598, 0.25, 0.125]], "relaxed_in": "r²SCAN+rVV10", "starting_structure": "one between the relaxed CdSnAs2 and CdGeAs2, both begun in the structure of CdSnAs2, which is a calculated one from the Materials Project"}, "values": {"band_gap_eV": 0.3, "band_gap_with_spin_orbit_eV": null, "gap_type": "direct", "valence_top_at": "Γ", "conduction_bottom_at": "Γ", "bowing_at_this_x_eV": null, "end_members_gaps_in_this_structure_eV": {"CdSnAs2": 0.27, "CdGeAs2": 0.52}, "mixing_energy_meV_per_atom": 4.3, "interaction_parameter_eV_per_shared_site": 0.091, "formation_energy_eV_per_atom": -0.165, "density_g_per_cm3": 5.64, "volume_Å3_per_atom": 27.18, "volume_above_vegards_law_percent": 0.0, "mean_nearest_neighbour_distances_Å": {"Sn–As": 2.61, "Ge–As": 2.45}}, "ground_state": {"method": "r²SCAN+rVV10", "program": "dft", "energy_above_hull_meV_per_atom": 4}, "notes_on_the_results": {"notes": ["The gap with spin–orbit coupling has no value, since the coupling was calculated in r²SCAN+rVV10, whose gap is too small here, beside the coupling's strength in these elements, for its change to be carried over safely to HSE06.", "The bowing has no value, since CdSnAs2's gap is so narrow that its bands may be inverted. Taken as they stand, the gaps would give 0.20 eV.", "The structure is the supercell's average, in CdSnAs2's symmetry, and the atoms lie up to 0.20 Å from its sites. A learned potential took the relaxation's first steps, and DFT finished it.", "The formation energy is relative to hcp Cd, grey Sn, diamond Ge and grey As."]}, "run_times": {"this_property": ["r²SCAN+rVV10 single point, 4 runs (8 atoms): from 13 s (36 k-points, spin-polarised) to 29 s (432 k-points) on 4 vCPUs (Intel Xeon), summing to 80 s.", "r²SCAN+rVV10 relaxation (8 atoms, 75 k-points, 5 steps): 15 s on 4 vCPUs (Intel Xeon).", "r²SCAN+rVV10 relaxation (8 atoms, 200 k-points, 3 steps): 16 s on 16 vCPUs (Intel Xeon).", "r²SCAN+rVV10 single point with band energies, 2 runs (8 atoms, 200 k-points): 14 s (bands at 112 k-points) and 22 s (bands at 301 k-points) on 16 vCPUs (Intel Xeon).", "r²SCAN+rVV10 single point with band energies, 5 runs: from 10 s (8 atoms, 200 k-points, bands at 3 k-points) to 9.8 min (80 atoms, 1 k-point, bands at 5 k-points) on 4 vCPUs (Intel Xeon), summing to 11 min.", "r²SCAN+rVV10 single point with density of states (8 atoms, 75 k-points, 600-point k-mesh for the density of states): 29 s on 4 vCPUs (Intel Xeon).", "r²SCAN+rVV10+SOC single point with density of states (8 atoms, 75 k-points, 600-point k-mesh for the density of states): 40 s on 16 vCPUs (AMD EPYC).", "r²SCAN+rVV10+SOC single point with band energies, 2 runs: 23 s (8 atoms, 75 k-points, bands at 9 k-points) and 3.9 min (80 atoms, 1 k-point, bands at 1 k-point) on 16 vCPUs (Intel Xeon).", "r²SCAN+rVV10+SOC single point with band energies, 2 runs (8 atoms, 10 k-points, bands at 2 k-points): 38 to 41 s each on 4 vCPUs (Intel Xeon).", "The learned potential PET-MAD, first guess at the structure, which DFT may not use (8 atoms): 8 s on 4 vCPUs (AMD EPYC).", "r²SCAN+rVV10 single point, 7 runs (8 atoms): from 6 s (75 k-points, light settings) to 17 s (80 k-points) on 4 vCPUs, summing to 94 s.", "r²SCAN+rVV10 relaxation, 2 runs: 5 s (8 atoms, 200 k-points, 5 steps) and 1.9 min (80 atoms, 2×2×2 k-mesh, 4 steps) on 16 vCPUs.", "r²SCAN+rVV10 single point with band energies, 3 runs (8 atoms, 147 k-points): from 5 s (bands at 3 k-points) to 26 s (bands at 70 k-points) on 4 vCPUs, summing to 43 s.", "The learned potential PET-MAD, relaxations of the shaken end members, with the choice of their supercell (80 atoms): 47 s on 4 vCPUs (AMD EPYC).", "HSE06 single point with band energies, 2 runs (8 atoms, 75 k-points, bands at 2 k-points): 3.0 to 3.4 min each on 4 vCPUs (Intel Xeon).", "HSE06 single point with band energies, 2 runs (8 atoms, 10 k-points, bands at 2 k-points): 39 to 40 s each on 16 vCPUs (Intel Xeon).", "icet and the learned potential PET-MAD, search for a special quasirandom structure, and its relaxation to start DFT from (80 atoms): 48 s on 4 vCPUs (AMD EPYC).", "HSE06 single point with unfolded bands (80 atoms, 1 k-point, bands at 1 k-point): 21 min on 32 vCPUs (Intel Xeon).", "HSE06 single point with unfolded bands (80 atoms, 1 k-point, bands at 1 k-point): 34 min on 60 vCPUs (Intel Xeon).", "Together these used 49 vCPU-hours.", "Of these, the runs added for a random alloy's supercell (methods run: r²SCAN+rVV10, a learned potential, HSE06, r²SCAN+rVV10+SOC) used 49 vCPU-hours.", "A calculation may also rest on runs that weren't added for it.", "Its runs, timed or not, include those on its pure end members."]}}